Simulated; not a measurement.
{"subject": "Diffusion of one Cr adatom at a close-packed step of Nb(110)", "series": ["Adatoms at a close-packed step of Nb(110), in which the adatom changes", "Cr adatoms at a close-packed step of metals' bcc (110) faces, in which the substrate's metal changes"], "substrate": "The cell has Nb₈₀ and one adatom, in 11.33 × 12.24 Å at 90°, and is 25.0 Å high. It was cut from the bcc crystal (a = 3.271 Å in PBEsol), with close-packed rows along x, and its lowest 40 atoms are held. The slab is the vicinal (5 4 1) face, whose straight steps have no kinks and lie only four or five rows apart. The clean slab was relaxed in each semilocal method, also from one random shake, which found nothing lower by over 0.02 eV. No other reconstruction was tried, whatever the real face does.", "method": {"PBEsol": "Plane-wave PAW in the DFT code, with a cutoff of 420 eV (the middle of a smooth one), 3 × 3 k-points centred on Γ, Gaussian smearing of 0.15 eV extrapolated to zero, and a dipole correction. Spin is collinear, with a free moment. Each site and saddle is converged to 0.03 eV/Å on DFT's own forces, and each saddle's DFT curvature along its path is negative or nearly zero, unless a doubt says otherwise. Forces had an SCF tolerance of 1e-6 eV an atom, which is looser than the default. Each energy had the default, and the program's search for lower electronic states. In a magnetic slab that search keeps the order of the slab's moments.", "r²SCAN+rVV10": "Converged in the same way at its own lattice constant (+0.7%), with a cutoff of 510 eV. Its points began at PBEsol's, and it had no search of its own for other sites or paths.", "RPBE": "Converged in the same way at its own lattice constant (+1.8%), with a cutoff of 420 eV. Its points began at PBEsol's, and it had no search of its own for other sites or paths.", "search": "The learned potential PET-OMat-S v1.0.0, corrected to this case's 338 PBEsol points, proposed the structures. From 26 unlike places it found 13 sites and traced 14 paths between sites, and 5 exchanges with one surface atom, of which DFT followed the lowest if it came within about 0.6 eV of the hops. Every energy here is DFT's, but which sites a saddle joins, and the stability of each point in other directions, rest on that corrected potential. An exchange that DFT didn't follow can still end far below the adatom's lowest site.", "left_out": "The energies have no zero-point or thermal part, and no spin–orbit coupling. The cell is neutral, and the surface has no defects but those named."}, "known_errors": ["Against 5 measured barriers along steps, r²SCAN+rVV10's median error is 35% (0.27 eV), and against 10 measured Ehrlich–Schwoebel barriers it is 0.15 eV (120% of their mean size), with 0.68 eV the worst. PBEsol's are 39% and 136%, and RPBE's 30% and 98%. Always guessing the median measured value would err by 18% and 0.05 eV (44%), so both miss our marks. It was noticed afterwards that one measured descent probably counts from a trap at the step's brink. Counted so, r²SCAN+rVV10's median error falls to 0.10 eV (85%), which still misses. Real steps have kinks, at which descent can be easier. On flat faces, mostly of metals, r²SCAN+rVV10's barriers have a median error of 26% against 87 measurements, which misses our mark of 20%.", "Against 26 measured adsorption energies of metal atoms, nearly all on metals, r²SCAN+rVV10's median error is 26% (0.53 eV; always guessing the measured median gives 15%), and it binds too strongly in 21. That misses our mark of 10%.", "A harder search from other starts, begun on another potential, was made for 7 random cases of this sort (1 slower one had not ended, and may do worse). It changed none of 27 barriers by over 0.03 eV, and 1 more had a value in only one of the searches. Rearranged structures are only met by chance, and it met one over 0.1 eV below the usual search's lowest in none of those cases.", "In 4 random cases at steps, one more layer with a finer k-mesh and more vacuum changed barriers by a mean of 0.02 eV (4% of their mean size) and at most 0.05 eV, and adsorption energies by a mean of 0.01 eV (1% or less of their mean size) and at most 0.01 eV. It changed one case's Ehrlich–Schwoebel barriers by more, from +0.09 to -0.06 eV by a hop, and from -0.07 to -0.16 by exchange. Wider terraces weren't tried. "], "meanings": "An adsorption energy is from the clean slab and the free atom, and is negative where the atom binds. The terrace's hop runs along the step, between the first and second rows behind the edge's own. A barrier for descending counts from the lowest site at the brink, or from the terrace's if the brink has none. An Ehrlich–Schwoebel barrier is the descent's saddle less that of the terrace's hop. In an exchange the adatom takes the place of an atom of the edge, and pushes it out to the step's foot. Exchange on the terrace and along the foot isn't covered, though on some (100) faces it is the terrace's easier move.", "doubts": ["Some of these results are doubtful; see the notes after them."], "energies_eV": {"barrier for hopping on the terrace": {"PBEsol": 0.225, "r²SCAN+rVV10": 0.181, "RPBE": 0.191}, "barrier for hopping along the step's foot": {"PBEsol": 0.324, "r²SCAN+rVV10": 0.227, "RPBE": 0.256}, "energy at the step's foot, from the terrace": {"PBEsol": -0.794, "r²SCAN+rVV10": -0.623, "RPBE": -0.588}, "adsorption energy at the step's foot": {"PBEsol": -3.825, "r²SCAN+rVV10": -3.416, "RPBE": -3.017}}, "not_found": ["PBEsol has no barrier for descending by a hop, as it didn't converge on the starting site."], "agreement_between_methods": ["The barrier for hopping along the step's foot spans 0.097 eV among these 3 methods, or 36% of their mean size.", "The adsorption energy at the step's foot spans 0.808 eV among these 3 methods, or 24% of their mean size.", "They agree on the sign of each energy that more than one of them gives."], "rates_per_second": {"about": "At 25, 100, 250 and 400 °C, for crossing one copy of that saddle from the site that its barrier counts from, by transition-state theory with no tunnelling or recrossing. Every method takes PBEsol's prefactors, which treat the adatom alone, on a held slab, as a quantum harmonic oscillator. The prefactors haven't been checked against measurements, and an error of 0.1 eV in a barrier changes a rate 49-fold at 25 °C and 5.6-fold at 400 °C.", "hopping on the terrace": {"prefactor": "1.9e12, 1.9e12, 1.9e12, 1.9e12 (from vibrations of 1.7, 3.0 and 4.3 THz at the site, and 2.7 and 4.3 THz across the saddle)", "PBEsol": "3.0e8, 1.8e9, 1.3e10, 4.0e10", "r²SCAN+rVV10": "1.7e9, 6.9e9, 3.5e10, 8.5e10", "RPBE": "1.1e9, 5.1e9, 2.8e10, 7.2e10", "fastest_over_slowest": "5.5, 3.9, 2.7, 2.1"}, "hopping along the step's foot": {"prefactor": "2.7e12, 2.7e12, 2.7e12, 2.7e12 (from vibrations of 2.4, 3.3 and 4.2 THz at the site, and 3.2 and 4.0 THz across the saddle)", "PBEsol": "9.0e6, 1.1e8, 2.0e9, 1.0e10", "r²SCAN+rVV10": "3.9e8, 2.3e9, 1.7e10, 5.3e10", "RPBE": "1.3e8, 9.3e8, 9.1e9, 3.2e10", "fastest_over_slowest": "44, 20, 8.6, 5.3"}}, "sites_and_saddles_in_PBEsol": {"terrace site": {"nearest_neighbours_A": "1 Nb at 2.57, 1 Nb at 2.60, 1 Nb at 2.92, 1 Nb at 3.07", "distance_beyond_the_edge's_row_A": -3.93, "height_over_the_edge's_row_A": 2.06, "most_displaced_atom_of_the_slab": "Nb, by 0.10 Å", "adatom's_Bader_charge_e": -0.04, "adatom's_Hirshfeld_moment_muB": 3.68, "cell's_moment_muB": 3.51, "change_in_the_work_function_eV": -0.27, "atoms_around_the_adatom_A": "Cr 0.00 0.00 0.00; Nb 1.04 0.88 -2.18; Nb -0.88 -1.77 -1.69; Nb -1.80 0.87 -2.12; Nb 1.93 -1.73 -1.64; Nb 0.06 -0.85 -4.12"}, "saddle on the terrace": {"energy_over_the_terrace_site_eV": 0.225, "nearest_neighbours_A": "1 Nb at 2.53, 1 Nb at 2.58", "distance_beyond_the_edge's_row_A": -3.88, "height_over_the_edge's_row_A": 2.12, "most_displaced_atom_of_the_slab": "Nb, by 0.16 Å", "adatom's_Bader_charge_e": -0.01, "adatom's_Hirshfeld_moment_muB": 3.86, "cell's_moment_muB": 3.58, "change_in_the_work_function_eV": -0.28, "adatom's_rough_share_of_the_motion_along_the_path": 0.97, "atoms_around_the_adatom_A": "Cr 0.00 0.00 0.00; Nb -0.44 0.97 -2.30; Nb 0.55 -1.78 -1.78; Nb -2.24 -1.67 -1.68; Nb 2.37 0.87 -2.14; Nb -3.24 0.91 -2.20; Nb 3.35 -1.73 -1.71"}, "site at the step's foot": {"energy_over_the_terrace_site_eV": -0.794, "nearest_neighbours_A": "1 Nb at 2.43, 1 Nb at 2.70, 1 Nb at 2.71, 1 Nb at 2.82", "distance_beyond_the_edge's_row_A": 2.56, "height_over_the_edge's_row_A": -0.2, "most_displaced_atom_of_the_slab": "Nb, by 0.10 Å", "adatom's_Bader_charge_e": -0.14, "adatom's_Hirshfeld_moment_muB": 2.88, "cell's_moment_muB": 2.24, "change_in_the_work_function_eV": -0.01, "atoms_around_the_adatom_A": "Cr 0.00 0.00 0.00; Nb 0.98 0.68 -2.12; Nb -0.85 -2.01 -1.60; Nb -0.87 2.56 -0.23; Nb -1.89 0.65 -1.99; Nb 1.87 2.48 -0.27; Nb 1.97 -1.96 -1.56"}, "saddle along the step's foot": {"energy_over_the_terrace_site_eV": -0.47, "nearest_neighbours_A": "1 Nb at 2.43, 1 Nb at 2.71, 1 Nb at 2.72", "distance_beyond_the_edge's_row_A": 2.62, "height_over_the_edge's_row_A": -0.1, "most_displaced_atom_of_the_slab": "Nb, by 0.15 Å", "adatom's_Bader_charge_e": -0.08, "adatom's_Hirshfeld_moment_muB": 3.33, "cell's_moment_muB": 2.66, "change_in_the_work_function_eV": -0.02, "adatom's_rough_share_of_the_motion_along_the_path": 0.95, "atoms_around_the_adatom_A": "Cr 0.00 0.00 0.00; Nb -0.43 0.75 -2.28; Nb 0.64 -1.98 -1.73; Nb 0.52 2.64 -0.36; Nb 2.40 0.70 -2.06; Nb -2.16 -1.92 -1.65; Nb -2.22 2.57 -0.39; Nb -3.24 0.70 -2.14"}}, "clean_surface": {"work_function_eV": {"PBEsol": 4.31, "r²SCAN+rVV10": 4.35, "RPBE": 4.05}, "largest_Hirshfeld_moment_of_an_atom_muB": {"PBEsol": 0.0, "r²SCAN+rVV10": 0.54, "RPBE": 0.13}}, "free_atom": {"moment_muB": {"PBEsol": 6.0, "r²SCAN+rVV10": 6.0, "RPBE": 6.0}}, "notes_on_the_results": {"doubts": ["PBEsol converged on a lower minimum than the one given, which the search's last paths don't include, so it may have missed a lower site.", "The methods give the adatom unlike spins at its lowest site, with 2.9 μB in PBEsol, 4.0 μB in r²SCAN+rVV10 and 3.6 μB in RPBE.", "The clean slab is magnetic in r²SCAN+rVV10 (up to 0.54 μB on an atom) and RPBE (up to 0.13 μB on an atom), but not in PBEsol. That magnetism may be an error of the functional, which its values then carry."]}, "run_times": ["r²SCAN+rVV10 relaxation of a bulk metal in the DFT code (1 atoms): 10 s on 8 vCPUs (AMD EPYC).", "r²SCAN+rVV10 relaxation of a clean slab (80 atoms): 3,319 s on 16 vCPUs (AMD EPYC).", "PBEsol relaxation of a bulk metal in the DFT code (1 atoms): 8 s on 8 vCPUs (AMD EPYC).", "PBEsol relaxation of a clean slab, 2 runs (80 atoms): 284 to 636 s each on 16 vCPUs (AMD EPYC).", "search for sites and paths on the learned potential PET-OMat-S v1.0.0 (81 atoms): 343 s on 8 vCPUs (AMD EPYC).", "PBEsol single points that steer the search in the DFT code, 17 runs (81 atoms): 11 to 33 s each on one H100.", "search for sites and paths on the learned potential PET-OMat-S v1.0.0, corrected to the DFT points so far, 5 runs (81 atoms): 376 to 8,437 s each on 8 vCPUs (AMD EPYC, Intel Xeon).", "PBEsol points that settle a minimum, and its search for lower states, in the DFT code, 19 runs (81 atoms): 46 to 202 s each on one H100.", "PBEsol points that settle a saddle, and its search for lower states, in the DFT code, 20 runs (81 atoms): 38 to 318 s each on one H100.", "search for sites and paths on the learned potential PET-OMat-S v1.0.0, corrected to the DFT points so far, 7 runs (81 atoms): 1,916 to 5,368 s each on 16 vCPUs (AMD EPYC, Intel Xeon).", "PBEsol single point of a clean slab, with the search for lower states, in the DFT code (80 atoms): 527 s on 16 vCPUs (AMD EPYC).", "PBEsol states of a free atom in the DFT code (1 atoms): 10 s on 8 vCPUs (AMD EPYC).", "PBEsol single points for the adatom's vibrations in the DFT code, 4 runs (81 atoms): 34 to 46 s each on one H100.", "r²SCAN+rVV10 single point of a clean slab, with the search for lower states, in the DFT code (80 atoms): 101 s on one H100.", "r²SCAN+rVV10 states of a free atom in the DFT code (1 atoms): 31 s on 8 vCPUs (AMD EPYC).", "r²SCAN+rVV10 points that settle a saddle, and its search for lower states, in the DFT code, 2 runs (81 atoms): 183 to 326 s each on one H100.", "r²SCAN+rVV10 points that settle a minimum, and its search for lower states, in the DFT code, 2 runs (81 atoms): 137 to 230 s each on one H100.", "RPBE relaxation of a bulk metal in the DFT code (1 atoms): 8 s on 8 vCPUs (AMD EPYC).", "RPBE relaxation of a clean slab, 2 runs (80 atoms): 337 to 969 s each on 16 vCPUs (AMD EPYC).", "RPBE single point of a clean slab, with the search for lower states, in the DFT code (80 atoms): 1,396 s on 16 vCPUs (AMD EPYC).", "RPBE states of a free atom in the DFT code (1 atoms): 10 s on 8 vCPUs (AMD EPYC).", "RPBE points that settle a saddle, and its search for lower states, in the DFT code, 2 runs (81 atoms): 91 to 218 s each on one H100.", "RPBE points that settle a minimum, and its search for lower states, in the DFT code, 2 runs (81 atoms): 74 to 163 s each on one H100."]}